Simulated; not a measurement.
{"material": "amorphous In₈₂Mg₁₈ oxide", "nominal_atomic_percent": {"In": 34.02, "Mg": 7.47, "O": 58.51}, "how_its_cells_were_made": "The learned potential PET-MAD-S 1.6 cooled 6 melts of about 100 atoms (starting temperature 3200 to 3500 K) at 71 to 680 K/ps, with its pressure corrected to DFT's, to 45% of their starting temperature, and then to 300 K in a few ps. VASP, in r²SCAN+rVV10 without spin, then relaxed each glass's atoms and volume at 0 K. Springs kept the hot anions from pairing. So fast a quench leaves more disorder than a real glass has, and the composition may really crystallise or unmix.", "cell": "Number 3 of 6. One cell's values scatter about the glass's.", "atoms_in_the_cell": {"In": 34, "Mg": 7, "O": 58}, "structure": {"method": "A learned potential's quench, last relaxed in r²SCAN+rVV10 by our DFT code.", "cubic_cell_side_angstrom": 10.897, "positions_angstrom": {"In": [[1.68, 7.14, 10.59], [0.24, 9.92, 0.81], [2.49, 3.94, 3.34], [6.99, 8.44, 7.79], [3.8, 7.08, 8.13], [4.78, 1.63, 1.54], [7.46, 3.01, 5.0], [9.36, 7.64, 9.91], [9.62, 10.65, 6.51], [3.54, 9.83, 0.04], [6.61, 10.55, 10.27], [2.56, 9.71, 3.35], [3.89, 6.77, 1.96], [1.19, 9.95, 8.49], [6.22, 6.92, 10.71], [0.61, 6.63, 2.78], [9.46, 1.58, 9.79], [5.73, 9.52, 2.56], [6.25, 3.3, 10.14], [8.11, 6.76, 2.75], [2.16, 1.56, 6.1], [0.7, 4.62, 8.87], [8.33, 1.67, 1.74], [5.96, 4.41, 2.54], [10.1, 7.35, 6.4], [4.52, 10.27, 6.46], [1.13, 2.19, 1.07], [3.04, 1.77, 9.33], [9.08, 4.75, 0.32], [10.3, 9.07, 3.65], [9.97, 4.22, 3.85], [10.23, 2.59, 6.9], [8.17, 4.88, 7.72], [4.54, 3.73, 6.79]], "Mg": [[7.54, 9.84, 4.68], [6.66, 1.26, 7.57], [4.67, 1.39, 4.58], [4.15, 6.88, 4.97], [10.6, 1.19, 3.77], [3.45, 4.6, 10.47], [1.74, 5.0, 6.15]], "O": [[4.84, 3.65, 0.76], [10.06, 2.81, 0.49], [0.73, 10.76, 2.69], [0.56, 2.85, 3.04], [5.98, 10.32, 8.04], [7.57, 4.89, 3.83], [3.27, 3.03, 5.13], [4.44, 8.21, 6.44], [2.02, 5.74, 1.5], [1.89, 3.27, 10.25], [2.94, 2.33, 2.11], [4.19, 6.41, 10.85], [5.83, 2.52, 3.5], [9.29, 10.64, 4.35], [4.12, 5.31, 3.53], [1.4, 3.28, 7.25], [7.98, 9.16, 9.52], [2.84, 8.71, 9.2], [6.61, 0.5, 1.41], [8.29, 1.48, 6.51], [7.33, 1.58, 9.46], [8.68, 6.88, 7.93], [10.51, 0.67, 8.28], [5.79, 10.57, 4.59], [4.57, 0.77, 10.39], [0.23, 8.73, 9.94], [9.27, 4.12, 5.87], [9.37, 0.23, 0.54], [5.02, 1.61, 6.54], [4.43, 3.41, 8.92], [2.27, 8.57, 1.16], [7.53, 8.71, 3.12], [8.2, 6.79, 0.49], [6.08, 6.42, 1.94], [7.48, 3.47, 1.09], [1.32, 8.2, 4.05], [9.8, 5.44, 2.22], [2.7, 0.4, 7.79], [2.43, 5.8, 9.16], [6.62, 3.87, 6.75], [5.52, 8.97, 0.37], [10.35, 8.19, 1.75], [8.24, 9.03, 6.29], [0.43, 5.93, 7.19], [9.67, 3.54, 8.69], [10.66, 5.92, 10.27], [0.21, 1.22, 5.63], [3.12, 0.08, 4.97], [5.81, 7.01, 8.64], [3.62, 5.61, 6.48], [7.43, 4.9, 9.67], [0.17, 9.17, 6.84], [1.04, 5.16, 4.32], [8.91, 2.31, 3.6], [4.2, 8.2, 3.44], [9.66, 7.15, 4.37], [1.66, 0.37, 10.65], [3.98, 10.63, 2.08]]}}, "density": {"method": "The volume that VASP's r²SCAN+rVV10 gave after the learned potential's quench.", "known_error": "It was 4% from the measured density (root mean square) in 45 oxide glasses and dense films.", "g_per_cm3": 6.42}, "thermal_conductivity": {"method": "Calculated by the harmonic theory of Allen and Feldman, in r²SCAN+rVV10 without spin, by our plane-wave PAW DFT code. That relaxed the cell's atoms again at its volume, to 0.003 eV/Å, and found its force constants by perturbation theory, at 500 eV and Γ. They were interpolated to 4×4×4 wavevectors, with the long-ranged forces of the Born charges. A mode's diffusivity sums its couplings to the others by the heat flux, and we gave that sum's delta function a Gaussian's standard deviation of 1.1 meV, which is four spacings of the lower half of the modes. The modes have Bose–Einstein statistics, and the structure is frozen at every temperature. Anharmonicity, the long free paths of sound waves, any electrons' heat and a film's interfaces are left out.", "known_error": "It usually reads low, and it failed its check on films. For about 55 bulk oxide glasses at room temperature, it gave a median 0.8 of the measured value, and 0.65 to 1.1 for eight in ten. About a quarter of those were measured as diffusivities, which we multiplied by our own heat capacities. For 19 oxide and nitride films the median was 0.8 too, but that range was 0.5 to 1.6, and it predicted the changes between one laboratory's films no better than assuming none. In–Zn and In–Ga–Zn oxides read 0.45 to 0.75, and no oxide of Hf or Zr could be checked. Other temperatures are nearly unchecked, and the cold values can be much lower still, as Si₃N₄'s was at 100 K.", "cautions": ["Some of these results are doubtful; see the notes after them."], "at_300_k_w_per_m_k": 0.785, "along_x_y_and_z_at_300_k_w_per_m_k": [0.791, 0.784, 0.78], "by_temperature_w_per_m_k": {"100 K": 0.426, "150 K": 0.567, "200 K": 0.668, "250 K": 0.737, "300 K": 0.785, "400 K": 0.842, "500 K": 0.872, "600 K": 0.89}, "notes_on_the_results": {"cautions": ["In this cell, some interpolated modes away from Γ are imaginary, and are left out."]}}, "dielectric_response": {"method": "Perturbation theory in r²SCAN+rVV10 by our DFT code, on a shifted 2×2×2 mesh, with the ions' part from the harmonic modes at Γ. One soft mode can dominate that part in a cell.", "known_error": "These weren't themselves checked against measurements. In 356 oxide cells both constants were a median 2% above those of a method in VASP, whose static constant erred by about 25% against measured oxides. That one was 1.6 to 1.8 times too high for five of nine films with much La or Zr, and only 0.4 to 0.6 of the four highest measured constants, those of Nb₂O₅, SrTa₂O₆, LaLuO₃ and a bismuth borate.", "electronic_dielectric_constant": 4.31, "static_dielectric_constant": 15.8, "mean_born_charges_e": {"In": 3.22, "Mg": 2.02, "O": -2.13}}, "notes_on_the_results": {"remarks": ["3 of the 6 melts showed Bragg peaks at first, and ended amorphous only when cooled again, faster."]}, "run_times": ["r²SCAN+rVV10 relaxation, perturbation theory with a field and Allen–Feldman sums in our DFT code (99 atoms): 588 s on 16 vCPUs (AMD EPYC)."]}